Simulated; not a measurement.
{"formula": "Ag2GaBSe4", "space_group": "I-4", "property": "point defect", "of": {"defect": "Se on Ga's site"}, "method": {"name": "r²SCAN supercell at one k-point, searched from several starting structures in PBEsol, corrected for its size, and set against HSE06's band edges", "program": "VASP 6.6.1, with our DFT code for the band edges and the permittivity, and pydefect 0.10.1 for the correction", "known_error": "This sort of defect wasn't checked systematically, but donors' levels deeper than 0.1 eV were 0.4 eV from measured ones on average, and anion vacancies' 0.6 eV; formation energies were 0.5 eV off for Schottky and Frenkel pairs, nearly all in halides, and a like calculation of neutral oxygen vacancies was 0.8 eV off."}, "notes": ["Charges from +3 to −3 were calculated, in a supercell of 48 atoms whose images lie 10.6 Å apart. There, at one mean-value k-point, away from Γ, VASP relaxed 28 defect structures with PBEsol, and then, with r²SCAN, the best at each charge that the defect held. A relaxation stops, often at its first step in the second functional, once it is predicted to gain under 4 meV more in the first or 8 meV in the second, and that gain is counted. One that runs out of steps may have up to 50 meV left. The size correction (after Kumagai and Oba) uses a static permittivity of 10.1 to 11.0 by axis.", "Only the nearest neighbours are listed, so longer bonds may be left out.", "The remaining notes are on the crystal's structure and ground state.", "r²SCAN puts Cu's and Ag's filled d levels too high, so such a compound's gap is typically 0.6 to 1.1 eV too narrow, and can close."], "caution": "Some of these results are doubtful; see the notes after them.", "values": {"stable_charges": null, "transition_levels": null, "formation_energy_with_fermi_level_at_valence_band_top_eV": null, "formation_energy_with_fermi_level_in_mid_gap_eV": null}, "structure": {"cell": {"a": 5.883, "c": 10.154}, "sites": [["Ag", "2a", 0, 0, 0], ["Ag", "2c", 0, 0.5, 0.25], ["Ga", "2b", 0, 0, 0.5], ["B", "2d", 0, 0.5, 0.75], ["Se", "8g", 0.1935, 0.2786, 0.6366]], "relaxed_in": "r²SCAN", "starting_structure": "a calculated one from the Alexandria database"}, "ground_state": {"method": "r²SCAN", "program": "our DFT code", "energy_above_hull_meV_per_atom": 29, "magnetic_order": "none"}, "notes_on_the_results": {"notes": ["The band edges are HSE06's, by our DFT code, 1.9 eV apart. Aligned by the mean electrostatic potential, HSE06's valence-band top lies 0.39 eV below r²SCAN's, and its conduction-band bottom 0.23 eV above r²SCAN's, whose gap is 1.31 eV with the supercell's settings. Unless it is said below, a deep level stays put while those edges move, so its depth changes by that edge's shift.", "The defect's levels aren't settled, since at a charge of −3 the whole cell rearranged. Started from the same rearrangement, the perfect supercell gains nothing that matters in PBEsol, so the rearrangement is the defect's own, and reaches too far for this cell.", "The study goes on without counting those runs of the defect, so none of the numbers below is settled. That leaves no calculated state at a charge of −3, though one there may be stable. It may lie far lower, so any formation energy below may be far too high, and any charge beyond those that were calculated is a guess. As the Fermi level rises through the gap, the defect's charge goes from +1 to 0, then −1, then −2. (+1/0) lies 0.42 eV above the valence-band top and 1.52 eV below the conduction-band bottom. (0/−1) lies 0.85 eV above the valence-band top and 1.08 eV below the conduction-band bottom. (−1/−2) lies 1.65 eV above the valence-band top and 0.29 eV below the conduction-band bottom. But one of the defect's orbitals is on the border between those that move with their band edge and those that don't, which leaves its donor level (between 1.52 and 1.93 eV below the conduction-band bottom) unsettled.", "At a charge of +1, it has 3 Se at 2.45 to 2.66 Å and 1 Ag at 2.84 Å, where Ga had 4 Se at 2.43 Å (of which 1 Se is now 3.34 Å away), and lies 1.2 Å off the site. At a charge of 0, with one unpaired electron and 41% of the atoms' spin on two Se, it has 3 Se at 2.44 to 2.67 Å and 1 Ag at 2.89 Å, where Ga had 4 Se at 2.43 Å (of which 1 Se is now 3.27 Å away), and lies 1.0 Å off the site. At a charge of −1, it has 3 Se at 2.49 to 2.75 Å and 1 Ag at 2.75 Å, where Ga had 4 Se at 2.43 Å (of which 1 Se is now 3.22 Å away), and lies 0.9 Å off the site, and one Se atom has moved 0.7 Å away from the defect's site. At a charge of −2, with one unpaired electron and 48% of the atoms' spin on two Se, it has 2 Se at 2.41 to 2.86 Å and 3 Ag at 2.72 to 2.92 Å, where Ga had 4 Se at 2.43 Å (of which 2 Se are now 3.23 to 3.48 Å away), and lies 1.6 Å off the site, and 2 Ag atoms have moved 1.7 to 1.8 Å off their sites.", "Formation energy, not settled: 1.33 eV with the Fermi level in mid-gap (1.04 eV at the valence-band top and 0.08 eV at the conduction-band bottom), under the conditions of growth that favour the defect most, with chemical potentials, counted from the elements at 0 K, of −0.11 eV for Se and −1.79 eV for Ga, in equilibrium with solid BSe from our own calculations, solid BSe₂ from the Materials Project, solid Ag₉GaSe₆ from the Materials Project and solid AgGaSe₂ from the Materials Project. These energies put the crystal 29 meV per atom above its competing phases of other formulas, which is within the functional's error, so it is taken as level with them, which narrows the chemical potentials' range or fixes them.", "At a charge of 0 the defect can capture an electron from the conduction-band bottom, which frees 1.08 eV. Its luminescence isn't settled, since its levels aren't, so these numbers are only for information. The atoms then move, by 7.6 amu^½ Å in mass-weighted distance, and give 0.22 eV to phonons, so the emission peaks at 0.86 eV. Of that relaxation, 0.06 eV is the correction for the cell's size, mostly for the ions' polarisation beyond it. The motion and its forces are only those within the cell. By the forces that set off that motion, the phonons' mean energy is 25 meV, and so the Huang–Rhys factor is 9.0. That makes the band 0.18 eV wide at half its height in the cold, and 0.26 eV at 300 K. The two states' parabolas cross 0.83 eV up, which is the classical barrier to capture without light. Any error in HSE06's gap passes into these energies.", "At a charge of −3 at least one starting structure didn't settle, or rearranged the whole cell, and is left out. That near the conduction-band bottom, and at so high a charge, (−1/−2) may not lie in the gap at all, given the error of the correction for the cell's size.", "These further numbers aren't settled. A state at a charge of −3 isn't counted, since the whole cell rearranged. If it is counted, then by r²SCAN's own states, at +1, 0, −1, −2 and −3, (−2/−3) lies 0.27 eV below the conduction-band bottom."]}, "run_times": {"this_property": ["Our DFT code, r²SCAN single point (8 atoms, 4×4×4 k-mesh): 5 s on 4 vCPUs (AMD EPYC 9R45).", "Our DFT code, HSE06 single point with band energies (8 atoms, 5×5×5 k-mesh, bands at 1 k-point): 82 s on 16 vCPUs (AMD EPYC).", "Our DFT code, r²SCAN single point with band energies (8 atoms, 5×5×5 k-mesh, bands at 4 k-points): 12 s on 4 vCPUs (AMD EPYC).", "Our DFT code, r²SCAN DFPT Γ-point phonons, permittivity and Born charges with their ground state (8 atoms, 128 k-points, 432-point k-mesh for the density and further k-points of its own for the field's response): 77 s on 16 vCPUs (AMD EPYC).", "pydefect, finite-size charge corrections, 31 runs: 2 to 4 s each on 4 vCPUs, summing to 85 s.", "Its runs, timed or not, include those on the perfect crystal, and any on an element, but not those behind its hull of competing phases."]}}